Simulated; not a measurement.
{"formula": "K2CaV2O7", "space_group": "P-1", "property": "electric field gradients and quadrupole couplings", "method": {"name": "r²SCAN", "program": "dft", "known_error": "In our tests on 74 crystals, 83 quadrupole couplings of various elements lay typically 10% from the measured ones, and within 25% four times in five, though small ones can be far off."}, "notes": ["The gradients are for atoms at rest. Vzz is the tensor's principal value of largest size. A coupling is the size of eQVzz/h, for the isotope's tabulated quadrupole moment Q (Stone, IAEA, INDC(NDS)-0833, 2021). A site's number counts its element's sites in the structure's order.", "The remaining notes are on the crystal's structure and ground state.", "In a chromate or an alkali metal's vanadate, the gap in r²SCAN can be too wide, as four were by 15 to 23% in our tests."], "caution": "Some of these results are doubtful; see the notes after them.", "structure": {"cell": {"a": 5.799, "b": 7.148, "c": 10.433, "alpha": 99.64, "beta": 105.84, "gamma": 106.34}, "sites": [["K", "2i", 0.0775, 0.2225, 0.448], ["K", "2i", 0.3701, 0.109, 0.2112], ["Ca", "2i", 0.2792, 0.2718, 0.858], ["V", "2i", 0.1253, 0.7172, 0.8966], ["V", "2i", 0.2985, 0.7003, 0.3602], ["O", "2i", 0.0248, 0.7535, 0.0309], ["O", "2i", 0.0984, 0.8343, 0.3336], ["O", "2i", 0.1356, 0.442, 0.2535], ["O", "2i", 0.2211, 0.9373, 0.8557], ["O", "2i", 0.3724, 0.6859, 0.5232], ["O", "2i", 0.3732, 0.6266, 0.9287], ["O", "2i", 0.4379, 0.1969, 0.679]], "relaxed_in": "r²SCAN", "starting_structure": "a calculated one from the Materials Cloud three-dimensional crystals database, as copied in the data set Massive Atomic Diversity"}, "values": {"sites": {"K1": {"Vzz_1e21_V_per_m2": 1.21, "asymmetry": 0.84, "isotope": "39K", "quadrupole_coupling_size_MHz": 1.77, "highest_NQR_line_MHz": 0.984}, "K2": {"Vzz_1e21_V_per_m2": -1.08, "asymmetry": 0.96, "isotope": "39K", "quadrupole_coupling_size_MHz": 1.58, "highest_NQR_line_MHz": 0.903}, "Ca": {"Vzz_1e21_V_per_m2": -1.97, "asymmetry": 0.26, "isotope": "43Ca", "quadrupole_coupling_size_MHz": 1.95, "highest_NQR_line_MHz": 0.414}, "V1": {"Vzz_1e21_V_per_m2": 3.4, "asymmetry": 0.78, "Vzz_axis": "at 77° to its shortest bond (to O)", "isotope": "51V", "quadrupole_coupling_size_MHz": 4.27, "highest_NQR_line_MHz": 0.856}, "V2": {"Vzz_1e21_V_per_m2": 4.35, "asymmetry": 0.4, "Vzz_axis": "towards a neighbouring O", "isotope": "51V", "quadrupole_coupling_size_MHz": 5.47, "highest_NQR_line_MHz": 1.15}, "O1": {"Vzz_1e21_V_per_m2": -1.75, "asymmetry": 0.83, "isotope": "17O", "quadrupole_coupling_size_MHz": 1.08, "highest_NQR_line_MHz": 0.294}, "O2": {"Vzz_1e21_V_per_m2": -2.88, "asymmetry": 0.37, "isotope": "17O", "quadrupole_coupling_size_MHz": 1.78, "highest_NQR_line_MHz": 0.521}, "O3": {"Vzz_1e21_V_per_m2": 4.03, "asymmetry": 0.46, "isotope": "17O", "quadrupole_coupling_size_MHz": 2.5, "highest_NQR_line_MHz": 0.721}, "O4": {"Vzz_1e21_V_per_m2": -2.31, "asymmetry": 0.53, "isotope": "17O", "quadrupole_coupling_size_MHz": 1.43, "highest_NQR_line_MHz": 0.408}, "O5": {"Vzz_1e21_V_per_m2": 2.11, "asymmetry": 0.8, "isotope": "17O", "quadrupole_coupling_size_MHz": 1.31, "highest_NQR_line_MHz": 0.357}, "O6": {"Vzz_1e21_V_per_m2": -2.36, "asymmetry": 0.63, "isotope": "17O", "quadrupole_coupling_size_MHz": 1.46, "highest_NQR_line_MHz": 0.411}, "O7": {"Vzz_1e21_V_per_m2": -2.14, "asymmetry": 0.69, "isotope": "17O", "quadrupole_coupling_size_MHz": 1.33, "highest_NQR_line_MHz": 0.369}}}, "ground_state": {"method": "r²SCAN", "program": "dft", "energy_above_hull_meV_per_atom": 0, "magnetic_order": "none"}, "notes_on_the_results": {"notes": ["By Löwdin's projections, V1's d orbitals hold 3.30 electrons, and dxy + dx²−y² − (dxz + dyz)/2 − dz² is +0.12, with z along the axis of Vzz; V2's d orbitals hold 3.31 electrons, and dxy + dx²−y² − (dxz + dyz)/2 − dz² is +0.17, with z along the axis of Vzz. These counts move charge from anions to cations, so they compare only between sites with like neighbours, and to about 0.03 electron. A positive imbalance makes Vzz more positive, but uneven p orbitals, which aren't counted, often outweigh it.", "Where the asymmetry is near 1, Vzz's sign and axis say little."]}, "run_times": {"this_property": ["r²SCAN single point with electric field gradients (24 atoms, 120 k-points): 16 s on 16 vCPUs (AMD EPYC).", "r²SCAN single point (24 atoms, 120 k-points): 31 s on 16 vCPUs (AMD EPYC).", "Together these used 13 vCPU-minutes."]}}